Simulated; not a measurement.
{"formula": "Rb3Ta(O2)4", "space_group": "I-42m", "property": "electronic permittivity and Born charges", "method": {"name": "HSE06 perturbation theory, with the ions held, on the structure from r²SCAN", "program": "dft", "known_error": "In our tests of HSE06 on 19 crystals without moments, the electronic permittivity was typically 2% from the measured one, and at worst 35% too low."}, "notes": ["The indices and the reflectance, at normal incidence, hold well below the gap and above the vibrations, and the polarisability is by Clausius and Mossotti's relation. A single permittivity is a mean over directions, and the single index and the reflectance follow from the mean electronic permittivity. The principal indices are listed lowest first, and the birefringence is their spread.", "Tensors have x along a and y in the plane of a and b, and a Born tensor is that of the atom at its site's listed position, with a row for each direction of the field. An element's sites are numbered in the structure's order.", "The structure's stability wasn't tested in HSE06.", "The values leave out spin–orbit coupling.", "The remaining notes are on the crystal's structure and ground state.", "In a wide-gap oxide of Ti, V, Nb, Ta, Mo or W, the gap in r²SCAN is typically 0 to 15% below the measured edge of absorption, by our tests."], "structure": {"cell": {"a": 7.096, "c": 7.977}, "sites": [["Rb", "2a", 0, 0, 0], ["Rb", "4d", 0, 0.5, 0.25], ["Ta", "2b", 0, 0, 0.5], ["O", "8i", 0.135, 0.135, 0.3153], ["O", "8i", 0.2045, 0.2045, 0.4809]], "relaxed_in": "r²SCAN", "starting_structure": "a calculated one from the Materials Project"}, "values": {"electronic_permittivity": 2.53, "refractive_index": 1.59, "principal_refractive_indices": [1.585, 1.585, 1.603], "birefringence": 0.018, "reflectance_below_the_gap": 0.052, "electronic_polarisability_Å3_per_formula_unit": 16.2, "electronic_permittivity_tensor": [[2.51, 0, 0], [0, 2.51, 0], [0, 0, 2.57]], "born_charges_e": [{"site": "Rb1", "mean": 1.39, "tensor": [[1.32, 0, 0], [0, 1.32, 0], [0, 0, 1.54]]}, {"site": "Rb2", "mean": 1.28, "tensor": [[1.37, 0.06, 0], [-0.06, 1.37, 0], [0, 0, 1.1]]}, {"site": "Ta", "mean": 4.01, "tensor": [[4.42, 0, 0], [0, 4.42, 0], [0, 0, 3.2]]}, {"site": "O1", "mean": -0.99, "tensor": [[-0.86, -0.15, 0.39], [-0.15, -0.86, 0.39], [0.28, 0.28, -1.26]]}, {"site": "O2", "mean": -1.0, "tensor": [[-1.26, -0.52, 0.03], [-0.52, -1.26, 0.03], [0.12, 0.12, -0.48]]}]}, "ground_state": {"method": "r²SCAN", "program": "dft", "energy_above_hull_meV_per_atom": 96, "magnetic_order": "none"}, "run_times": {"this_property": ["HSE06 single point (12 atoms, 16 k-points): 6 s on 16 vCPUs (AMD EPYC).", "HSE06 DFPT permittivity and Born charges with their ground state (12 atoms, 16 k-points, further k-points of its own for the field's response): 22 s on 16 vCPUs (AMD EPYC).", "Together these used 7.5 vCPU-minutes."]}}